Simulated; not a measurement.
{"subject": "Diffusion of one Pd adatom at a close-packed step of V(110)", "series": ["Adatoms at a close-packed step of V(110), in which the adatom changes", "Pd adatoms at a close-packed step of metals' bcc (110) faces, in which the substrate's metal changes"], "substrate": "The cell has V₈₀ and one adatom, in 10.25 × 11.07 Å at 90°, and is 24.1 Å high. It was cut from the bcc crystal (a = 2.959 Å in PBEsol), with close-packed rows along x, and its lowest 40 atoms are held. The slab is the vicinal (5 4 1) face, whose straight steps have no kinks and lie only four or five rows apart. In PBEsol the slab's moments of over 0.3 μB are all parallel. The clean slab was relaxed in each semilocal method, also from one random shake, which found nothing lower by over 0.02 eV. No other reconstruction was tried, whatever the real face does.", "method": {"PBEsol": "Plane-wave PAW in the DFT code, with a cutoff of 420 eV (the middle of a smooth one), 3 × 3 k-points centred on Γ, Gaussian smearing of 0.15 eV extrapolated to zero, and a dipole correction. Spin is collinear, with a free moment. Each site and saddle is converged to 0.03 eV/Å on DFT's own forces, and each saddle's DFT curvature along its path is negative or nearly zero, unless a doubt says otherwise. Forces had an SCF tolerance of 1e-6 eV an atom, which is looser than the default. Each energy had the default, and the program's search for lower electronic states. In a magnetic slab that search keeps the order of the slab's moments.", "r²SCAN+rVV10": "Converged in the same way at its own lattice constant (+0.6%), with a cutoff of 450 eV. It had a search of its own, from PBEsol's paths.", "RPBE": "Converged in the same way at its own lattice constant (+2.1%), with a cutoff of 420 eV. Its points began at PBEsol's, and it had no search of its own for other sites or paths.", "search": "The learned potential PET-OMat-S v1.0.0 and then PET-OMAD-S v1.0.0, corrected to this case's 45 PBEsol points, proposed the structures. From 21 unlike places it found 4 sites and traced 5 paths between sites, and 2 exchanges with one surface atom, of which DFT followed the lowest if it came within about 0.6 eV of the hops. Every energy here is DFT's, but which sites a saddle joins, and the stability of each point in other directions, rest on that corrected potential.", "left_out": "The energies have no zero-point or thermal part, and no spin–orbit coupling. The cell is neutral, and the surface has no defects but those named."}, "known_errors": ["Against 5 measured barriers along steps, r²SCAN+rVV10's median error is 35% (0.27 eV), and against 10 measured Ehrlich–Schwoebel barriers it is 0.15 eV (120% of their mean size), with 0.68 eV the worst. PBEsol's are 39% and 136%, and RPBE's 30% and 98%. Always guessing the median measured value would err by 18% and 0.05 eV (44%), so both miss our marks. It was noticed afterwards that one measured descent probably counts from a trap at the step's brink. Counted so, r²SCAN+rVV10's median error falls to 0.10 eV (85%), which still misses. Real steps have kinks, at which descent can be easier. On flat faces, mostly of metals, r²SCAN+rVV10's barriers have a median error of 26% against 87 measurements, which misses our mark of 20%.", "Against 26 measured adsorption energies of metal atoms, nearly all on metals, r²SCAN+rVV10's median error is 26% (0.53 eV; always guessing the measured median gives 15%), and it binds too strongly in 21. That misses our mark of 10%.", "A harder search from other starts, begun on another potential, was made for 7 random cases of this sort (1 slower one had not ended, and may do worse). It changed none of 27 barriers by over 0.03 eV, and 1 more had a value in only one of the searches. Rearranged structures are only met by chance, and it met one over 0.1 eV below the usual search's lowest in none of those cases.", "In 4 random cases at steps, one more layer with a finer k-mesh and more vacuum changed barriers by a mean of 0.02 eV (4% of their mean size) and at most 0.05 eV, and adsorption energies by a mean of 0.01 eV (1% or less of their mean size) and at most 0.01 eV. It changed one case's Ehrlich–Schwoebel barriers by more, from +0.09 to -0.06 eV by a hop, and from -0.07 to -0.16 by exchange. Wider terraces weren't tried. "], "meanings": "An adsorption energy is from the clean slab and the free atom, and is negative where the atom binds. The terrace's hop runs along the step, between the first and second rows behind the edge's own. A barrier for descending counts from the lowest site at the brink, or from the terrace's if the brink has none. An Ehrlich–Schwoebel barrier is the descent's saddle less that of the terrace's hop. In an exchange the adatom takes the place of an atom of the edge, and pushes it out to the step's foot. Exchange on the terrace and along the foot isn't covered, though on some (100) faces it is the terrace's easier move.", "doubts": ["Some of these results are doubtful; see the notes after them."], "energies_eV": {"barrier for hopping on the terrace": {"PBEsol": 0.346, "r²SCAN+rVV10": 0.401, "RPBE": 0.33}, "barrier for hopping along the step's foot": {"PBEsol": 0.365, "r²SCAN+rVV10": 0.377, "RPBE": 0.325}, "barrier for descending by a hop": {"PBEsol": 1.149, "r²SCAN+rVV10": 1.328, "RPBE": 1.045}, "Ehrlich–Schwoebel barrier, by a hop": {"PBEsol": 0.929, "r²SCAN+rVV10": 1.111, "RPBE": 0.847}, "barrier for descending by exchange": {"PBEsol": 0.49, "r²SCAN+rVV10": 0.271, "RPBE": 0.425}, "Ehrlich–Schwoebel barrier, by exchange": {"PBEsol": 0.27, "r²SCAN+rVV10": 0.054, "RPBE": 0.227}, "energy at the step's foot, from the terrace": {"PBEsol": -0.519, "r²SCAN+rVV10": -0.389, "RPBE": -0.331}, "adsorption energy at the step's foot": {"PBEsol": -5.651, "r²SCAN+rVV10": -5.5, "RPBE": -4.458}}, "agreement_between_methods": ["The barrier for hopping along the step's foot spans 0.052 eV among these 3 methods, or 15% of their mean size.", "The adsorption energy at the step's foot spans 1.193 eV among these 3 methods, or 23% of their mean size.", "Of descent by a hop and descent by exchange, descent by exchange is lower in PBEsol, r²SCAN+rVV10 and RPBE.", "They agree on the sign of each energy that more than one of them gives."], "rates_per_second": {"about": "At 25, 100, 250 and 400 °C, for crossing one copy of that saddle from the site that its barrier counts from, by transition-state theory with no tunnelling or recrossing. Every method takes PBEsol's prefactors, which treat the adatom alone, on a held slab, as a quantum harmonic oscillator. The prefactors haven't been checked against measurements, and an error of 0.1 eV in a barrier changes a rate 49-fold at 25 °C and 5.6-fold at 400 °C.", "hopping on the terrace": {"prefactor": "1.7e12, 1.7e12, 1.7e12, 1.7e12 (from vibrations of 1.6, 2.9 and 5.3 THz at the site, and 2.8 and 5.2 THz across the saddle)", "PBEsol": "2.4e6, 3.6e7, 7.8e8, 4.3e9", "r²SCAN+rVV10": "2.8e5, 6.4e6, 2.3e8, 1.7e9", "RPBE": "4.4e6, 5.9e7, 1.1e9, 5.7e9", "fastest_over_slowest": "16, 9.1, 4.8, 3.4"}, "hopping along the step's foot": {"prefactor": "2.0e12, 2.0e12, 2.0e12, 2.0e12 (from vibrations of 2.0, 2.9 and 4.5 THz at the site, and 3.0 and 4.5 THz across the saddle)", "PBEsol": "1.3e6, 2.3e7, 6.1e8, 3.7e9", "r²SCAN+rVV10": "8.5e5, 1.6e7, 4.6e8, 3.0e9", "RPBE": "6.4e6, 8.1e7, 1.5e9, 7.3e9", "fastest_over_slowest": "7.6, 5, 3.2, 2.5"}, "descending by a hop": {"prefactor": "1.9e12, 1.9e12, 1.9e12, 1.9e12 (from vibrations of 1.8, 2.7 and 5.2 THz at the site, and 2.6 and 5.1 THz across the saddle)", "PBEsol": "7.0e-8, 5.6e-4, 1.6e1, 4.6e3", "r²SCAN+rVV10": "6.6e-11, 2.2e-6, 3.0e-1, 2.1e2", "RPBE": "4.0e-6, 1.4e-2, 1.6e2, 2.8e4", "fastest_over_slowest": "6.1e4, 6.6e3, 5.3e2, 1.3e2"}, "descending by exchange": {"prefactor": "1.7e12, 1.7e12, 1.7e12, 1.7e12 (assumed to be that for hopping on the terrace, so these rates may be tenfold off or more)", "PBEsol": "8.8e3, 4.0e5, 3.2e7, 3.6e8", "r²SCAN+rVV10": "4.4e7, 3.7e8, 4.1e9, 1.6e10", "RPBE": "1.1e5, 3.1e6, 1.3e8, 1.1e9", "fastest_over_slowest": "5.0e3, 9.1e2, 1.3e2, 44"}}, "sites_and_saddles_in_PBEsol": {"terrace site": {"nearest_neighbours_A": "2 V at 2.42, 1 V at 2.71, 1 V at 2.76", "distance_beyond_the_edge's_row_A": -3.55, "height_over_the_edge's_row_A": 1.99, "most_displaced_atom_of_the_slab": "V, by 0.08 Å", "adatom's_Bader_charge_e": -0.76, "adatom's_Hirshfeld_moment_muB_along_the_top_layer's": 0.0, "change_in_the_work_function_eV": -0.16, "atoms_around_the_adatom_A": "Pd 0.00 0.00 0.00; V -0.87 -1.60 -1.60; V 0.95 0.90 -2.04; V -1.63 0.85 -1.99; V 1.69 -1.51 -1.57; V 0.05 -0.68 -3.77; V 0.12 3.20 -2.40; V -3.38 -1.56 -1.61; V 0.05 -3.91 -1.29; V 3.48 0.84 -2.05"}, "saddle on the terrace": {"energy_over_the_terrace_site_eV": 0.346, "nearest_neighbours_A": "2 V at 2.38", "distance_beyond_the_edge's_row_A": -3.54, "height_over_the_edge's_row_A": 2.01, "most_displaced_atom_of_the_slab": "V, by 0.24 Å", "adatom's_Bader_charge_e": -0.73, "adatom's_Hirshfeld_moment_muB_along_the_top_layer's": 0.0, "change_in_the_work_function_eV": -0.14, "adatom's_rough_share_of_the_motion_along_the_path": 0.93, "atoms_around_the_adatom_A": "Pd 0.00 0.00 0.00; V 0.48 -1.64 -1.65; V -0.45 0.98 -2.13; V -2.03 -1.47 -1.54; V 2.07 0.85 -1.97; V -2.94 0.90 -2.05; V 2.95 -1.55 -1.61; V -1.26 -0.66 -3.79; V 1.29 -0.66 -3.79; V -1.20 -3.77 -1.32"}, "site at the brink": {"energy_over_the_terrace_site_eV": 0.127, "nearest_neighbours_A": "1 V at 2.44, 1 V at 2.45, 1 V at 2.65, 1 V at 2.76", "distance_beyond_the_edge's_row_A": -1.07, "height_over_the_edge's_row_A": 1.92, "most_displaced_atom_of_the_slab": "V, by 0.19 Å", "adatom's_Bader_charge_e": -0.77, "adatom's_Hirshfeld_moment_muB_along_the_top_layer's": 0.0, "change_in_the_work_function_eV": -0.1, "atoms_around_the_adatom_A": "Pd 0.00 0.00 0.00; V -0.68 -1.60 -1.70; V 1.04 0.95 -2.00; V -1.55 0.87 -1.96; V 1.86 -1.28 -1.59; V 0.19 -0.66 -3.76; V -3.20 -1.35 -1.66; V 0.21 3.26 -2.44; V 3.58 0.86 -1.99"}, "saddle of the descent by a hop": {"energy_over_the_terrace_site_eV": 1.276, "nearest_neighbours_A": "1 V at 2.36, 1 V at 2.38", "distance_beyond_the_edge's_row_A": 0.86, "height_over_the_edge's_row_A": 1.65, "most_displaced_atom_of_the_slab": "V, by 0.12 Å", "adatom's_Bader_charge_e": -0.58, "adatom's_Hirshfeld_moment_muB_along_the_top_layer's": 0.0, "change_in_the_work_function_eV": -0.01, "adatom's_rough_share_of_the_motion_along_the_path": 0.76, "atoms_around_the_adatom_A": "Pd 0.00 0.00 0.00; V 1.36 0.58 -1.84; V -1.39 0.57 -1.84; V 0.44 -1.09 -3.32; V 0.42 2.84 -2.05; V -0.40 1.32 -3.86; V -2.16 -1.10 -3.38; V -2.20 2.87 -2.09"}, "saddle of the descent by exchange": {"energy_over_the_terrace_site_eV": 0.617, "nearest_neighbours_A": "1 V at 2.54, 1 V at 2.55, 1 V at 2.67, 1 V at 2.68, 1 V at 2.77, 1 V at 2.81", "distance_beyond_the_edge's_row_A": -0.46, "height_over_the_edge's_row_A": 1.01, "most_displaced_atom_of_the_slab": "V, by 1.86 Å, with its neighbours 1 V at 2.23, 1 V at 2.31, 1 Pd at 2.55, 1 V at 2.61 Å", "adatom's_Bader_charge_e": -0.97, "adatom's_Hirshfeld_moment_muB_along_the_top_layer's": 0.03, "change_in_the_work_function_eV": 0.0, "adatom's_rough_share_of_the_motion_along_the_path": 0.34, "atoms_around_the_adatom_A": "Pd 0.00 0.00 0.00; V -1.15 1.86 -1.30; V 0.17 -2.44 -0.73; V 2.42 -0.68 -0.91; V 1.52 1.83 -1.22; V -2.51 -0.57 -1.04; V 0.59 0.11 -2.74; V -1.09 -2.23 -2.56; V -1.95 0.21 -3.04; V 1.57 -2.27 -2.56"}, "site at the step's foot": {"energy_over_the_terrace_site_eV": -0.519, "nearest_neighbours_A": "1 V at 2.47, 1 V at 2.56, 1 V at 2.62, 1 V at 2.78, 1 V at 2.81, 1 V at 2.90", "distance_beyond_the_edge's_row_A": 2.37, "height_over_the_edge's_row_A": 0.08, "most_displaced_atom_of_the_slab": "V, by 0.13 Å", "adatom's_Bader_charge_e": -0.9, "adatom's_Hirshfeld_moment_muB_along_the_top_layer's": 0.0, "change_in_the_work_function_eV": 0.01, "atoms_around_the_adatom_A": "Pd 0.00 0.00 0.00; V 0.87 0.73 -2.19; V -0.85 -1.74 -1.67; V -0.90 2.42 -0.45; V -1.73 0.70 -2.06; V 1.65 2.20 -0.53; V 1.75 -1.65 -1.62; V 0.01 -0.84 -3.89; V -0.04 3.10 -2.59; V 3.40 0.71 -2.10; V -3.38 -1.67 -1.65; V -3.42 2.26 -0.53"}, "saddle along the step's foot": {"energy_over_the_terrace_site_eV": -0.154, "nearest_neighbours_A": "1 V at 2.44, 1 V at 2.51, 1 V at 2.53", "distance_beyond_the_edge's_row_A": 2.39, "height_over_the_edge's_row_A": 0.11, "most_displaced_atom_of_the_slab": "V, by 0.14 Å", "adatom's_Bader_charge_e": -0.86, "adatom's_Hirshfeld_moment_muB_along_the_top_layer's": 0.0, "change_in_the_work_function_eV": 0.02, "adatom's_rough_share_of_the_motion_along_the_path": 0.94, "atoms_around_the_adatom_A": "Pd 0.00 0.00 0.00; V -0.44 0.76 -2.28; V 0.54 -1.73 -1.74; V 0.40 2.45 -0.49; V 2.13 0.73 -2.07; V -2.00 -1.65 -1.63; V -2.08 2.23 -0.55; V -2.97 0.72 -2.15; V 2.91 2.35 -0.50; V 3.06 -1.69 -1.66"}}, "clean_surface": {"work_function_eV": {"PBEsol": 4.48, "r²SCAN+rVV10": 4.45, "RPBE": 4.24}, "largest_Hirshfeld_moment_of_an_atom_muB": {"PBEsol": 0.64, "r²SCAN+rVV10": 2.31, "RPBE": 1.67}}, "free_atom": {"moment_muB": {"PBEsol": 0.0, "r²SCAN+rVV10": 0.0, "RPBE": 0.0}}, "notes_on_the_results": {"doubts": ["For the saddle of the descent by exchange and clean slab, the program warned in RPBE of saddle point.", "For the saddle on the terrace and site at the step's foot, the program warned in RPBE that it couldn't confirm the electronic state as the lowest."]}, "run_times": ["r²SCAN+rVV10 relaxation of a bulk metal in the DFT code (1 atoms): 10 s on 8 vCPUs (AMD EPYC).", "r²SCAN+rVV10 relaxation of a clean slab (80 atoms): 12,886 s on 16 vCPUs (AMD EPYC).", "PBEsol relaxation of a bulk metal in the DFT code (1 atoms): 11 s on 8 vCPUs (AMD EPYC).", "PBEsol relaxation of a clean slab, 2 runs (80 atoms): 578 to 2,533 s each on 16 vCPUs (Intel Xeon).", "search for sites and paths on the learned potential PET-OMat-S v1.0.0 (81 atoms): 391 s on 8 vCPUs (Intel Xeon).", "PBEsol single points that steer the search in the DFT code, 9 runs (81 atoms): 13 to 25 s each on one H100.", "search for sites and paths on the learned potential PET-OMAD-S v1.0.0, corrected to the DFT points so far, 5 runs (81 atoms): 182 to 1,357 s each on 8 vCPUs (AMD EPYC, Intel Xeon).", "PBEsol points that settle a minimum, and its search for lower states, in the DFT code, 3 runs (81 atoms): 48 s each on one H100.", "PBEsol points that settle a saddle, and its search for lower states, in the DFT code, 5 runs (81 atoms): 48 to 106 s each on one H100.", "PBEsol single point of a clean slab, with the search for lower states, in the DFT code (80 atoms): 1,131 s on 16 vCPUs (Intel Xeon 6975P-C).", "PBEsol states of a free atom in the DFT code (1 atoms): 14 s on 8 vCPUs (AMD EPYC).", "PBEsol single points for the adatom's vibrations in the DFT code, 6 runs (81 atoms): 33 to 41 s each on one H100.", "r²SCAN+rVV10 single point of a clean slab, with the search for lower states, in the DFT code (80 atoms): 1,281 s on 16 vCPUs (AMD EPYC 9755).", "r²SCAN+rVV10 states of a free atom in the DFT code (1 atoms): 108 s on 8 vCPUs (AMD EPYC).", "r²SCAN+rVV10 points that settle a minimum, and its search for lower states, in the DFT code, 6 runs (81 atoms): 67 to 166 s each on one H100.", "r²SCAN+rVV10 points that settle a saddle, and its search for lower states, in the DFT code, 11 runs (81 atoms): 68 to 183 s each on one H100.", "r²SCAN+rVV10 single points that steer the search in the DFT code, 9 runs (81 atoms): 17 to 51 s each on one H100.", "search for sites and paths on the learned potential PET-OMAD-S v1.0.0, corrected to the DFT points so far, 4 runs (81 atoms): 505 to 874 s each on 16 vCPUs (AMD EPYC).", "RPBE relaxation of a bulk metal in the DFT code (1 atoms): 10 s on 8 vCPUs (AMD EPYC).", "RPBE relaxation of a clean slab, 2 runs (80 atoms): 607 to 1,824 s each on 16 vCPUs (AMD EPYC 9755, Intel Xeon 6975P-C).", "RPBE single point of a clean slab, with the search for lower states, in the DFT code (80 atoms): 1,165 s on 16 vCPUs (Intel Xeon 6975P-C).", "RPBE states of a free atom in the DFT code (1 atoms): 18 s on 8 vCPUs (AMD EPYC).", "RPBE points that settle a minimum, and its search for lower states, in the DFT code, 3 runs (81 atoms): 66 to 127 s each on one H100.", "RPBE points that settle a saddle, and its search for lower states, in the DFT code, 4 runs (81 atoms): 63 to 139 s each on one H100."]}